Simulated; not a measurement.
{"formula": "SrTiO3", "space_group": "Pm-3m", "property": "the elastic constants, and the bulk, shear and Young's moduli", "method": {"name": "small strains, starting from the crystal as relaxed in optB86b-vdW", "program": "VASP 6.6.1", "run_in": "optB86b-vdW", "as_run": ["VASP strained the relaxed crystal, in optB86b-vdW."], "in_general": "The cell is strained slightly along each independent direction, its atoms are relaxed, and the elastic constants are read from the stresses, in the ground state's own method and magnetic order. The moduli are Hill's means for a dense polycrystal at 0 K. They say how a perfect crystal gives at first, and nothing of when it yields or breaks. Our DFT code, VASP or ABINIT gives the forces and stresses, and our own scripts fit the constants to them. Outside our DFT code they also relax the atoms, and they correct VASP's stress for its cutoff."}, "notes": ["VASP strained the relaxed crystal, in optB86b-vdW."], "values": {"bulk_modulus_in_GPa": 181, "shear_modulus_in_GPa": 117, "Young's_modulus_in_GPa": 288}, "structure": {"cell": {"a": 3.91}, "sites": [["Sr", "1a", 0, 0, 0], ["Ti", "1b", 0.5, 0.5, 0.5], ["O", "3c", 0, 0.5, 0.5]], "relaxed_in": "optB86b-vdW", "starting_structure": "a measured one from the Crystallography Open Database"}, "notes_on_the_results": {"notes": ["Elastic constants in GPa (atoms relaxed under strains of about 1%): C₁₁ = 340, C₁₂ = 102, C₄₄ = 115.", "A polycrystal, by Hill's mean: bulk modulus 181 GPa, shear modulus 117 GPa, Young's modulus 288 GPa, Poisson's ratio 0.23."]}, "run_times": {"this_calculation": ["The learned potential PET-OMat, finite-difference Hessian to precondition DFT's relaxation, 2 runs (5 atoms): 1 s each on 4 vCPUs (AMD EPYC).", "VASP, optB86b-vdW relaxation in a fixed cell for the elastic constants, 2 runs (5 atoms, 500 k-points, 1 step): 34 to 45 s each on 16 vCPUs.", "Together these used 21 vCPU-minutes."]}}